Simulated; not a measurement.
{"formula": "SrMg4In4", "space_group": "P4_2/nmc", "property": "Bader charges", "method": {"name": "r²SCAN, with Bader's analysis of the density", "program": "our DFT code", "known_error": "In our tests on over 100 crystals, our DFT code's and VASP's mean charges of an element differed by 0.01 e in the median, and by about 0.3 e at most, in perchlorates, where our DFT code's match a calculation with all the electrons."}, "notes": ["A Bader charge is not an oxidation state: in a salt it's usually smaller, and in an alloy it also counts how the atoms share the space.", "Our own script averages the atoms' charges, and gives any maximum of the density on a bond between two like atoms of a non-metal or metalloid to those atoms.", "Electrons between the atoms, as in an electride, count as an atom's unless the density has a maximum there."], "structure": {"origin_choice": 2, "cell": {"a": 6.976, "c": 9.858}, "sites": [["Sr", "2a", 0.75, 0.25, 0.75], ["Mg", "8g", 0.25, 0.0173, 0.6581], ["In", "8g", 0.25, 0.0369, 0.9531]], "relaxed_in": "r²SCAN", "starting_structure": "a calculated one from the Alexandria database"}, "values": {"mean_charges_e": {"Sr": 1.39, "Mg": 1.38, "In": -1.72}, "mean_basin_volumes_Å3": {"Sr": 23.8, "Mg": 9.1, "In": 44.9}}, "ground_state": {"method": "r²SCAN", "program": "our DFT code", "energy_above_hull_meV_per_atom": 90, "magnetic_order": "none"}, "run_times": {"this_property": ["Our DFT code, r²SCAN single point with Bader charges (18 atoms, 245 k-points): 14 s on 16 vCPUs (Intel Xeon)."]}}